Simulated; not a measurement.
{"formula": "C11H11N3O6S", "space_group": "Cc", "property": "orbital make-up of the electronic states", "method": {"name": "r²SCAN+rVV10, with Löwdin's projections of the states", "program": "our DFT code", "known_error": "In our tests on 61 crystals, our DFT code and VASP agreed within 0.05 eV on a centre and 1 point on a share nine times in ten, but another choice of orbitals often changes a share by 10 to 60% of itself, and typically moves a centre by 0.1 eV, or by 0.3 for an early metal's d and 0.7 for a metal's p."}, "notes": ["Our DFT code projects the states on free atoms' orbitals, made orthogonal by Löwdin's method, and our own script averages over energy, so counts and shares are approximate.", "A shell's centre is the mean energy of the middle 80% of its filled states, over all its element's atoms, and its marks are the means around their 10% and 90% points. Its count includes its share of the bonds, so a formally empty shell has one too.", "Energies are from the valence-band top, and states are counted down to −12 eV. A shell may have gaps between its marks, so its centre is a mean and needn't be a level. Weight in a distant band can pull a mark far out, and the centre too.", "The shares of the highest filled and the lowest empty state are means over any states that are degenerate with them. Those within 0.3 eV can differ, since a flatter band nearby can outweigh that state.", "The rest of the states lies in shells that aren't named, such as most elements' outer s, or in no orbital, as between the atoms."], "caution": "Some of these results are doubtful; see the notes after them.", "structure": {"cell": {"a": 8.904, "b": 13.196, "c": 10.811, "beta": 94.07}, "sites": [["C", "4a", 0, 0.0053, 0], ["C", "4a", 0.0364, 0.0922, 0.9354], ["C", "4a", 0.1012, 0.2766, 0.4127], ["C", "4a", 0.1352, 0.2833, 0.5384], ["C", "4a", 0.2488, 0.2211, 0.5907], ["C", "4a", 0.2921, 0.1521, 0.3871], ["C", "4a", 0.3044, 0.4679, 0.8413], ["C", "4a", 0.326, 0.1561, 0.5176], ["C", "4a", 0.3377, 0.4432, 0.2785], ["C", "4a", 0.3848, 0.443, 0.9531], ["C", "4a", 0.4547, 0.3819, 0.3252], ["H", "4a", 0.0141, 0.3211, 0.3636], ["H", "4a", 0.0625, 0.0138, 0.5866], ["H", "4a", 0.0765, 0.337, 0.5928], ["H", "4a", 0.153, 0.215, 0.2466], ["H", "4a", 0.1943, 0.3443, 0.8389], ["H", "4a", 0.2789, 0.222, 0.6895], ["H", "4a", 0.2719, 0.425, 0.1933], ["H", "4a", 0.33, 0.0981, 0.2136], ["H", "4a", 0.3558, 0.3748, 1.0017], ["H", "4a", 0.4514, 0.0555, 0.3374], ["H", "4a", 0.4844, 0.3142, 0.2753], ["O", "4a", 0.0319, 0.4487, 0.0117], ["O", "4a", 0.1281, 0.2331, 0.0932], ["O", "4a", 0.1942, 0.408, 0.7912], ["O", "4a", 0.2347, 0.2274, 0.8922], ["O", "4a", 0.3019, 0.0986, 0.0484], ["O", "4a", 0.4533, 0.0902, 0.6904], ["N", "4a", 0.1766, 0.213, 0.3426], ["N", "4a", 0.36, 0.0962, 0.307], ["N", "4a", 0.4446, 0.095, 0.5767], ["S", "4a", 0.1858, 0.1679, 0.9964]], "relaxed_in": "r²SCAN+rVV10", "starting_structure": "a measured one from the Crystallography Open Database"}, "values": {"filled_shells": {"C 2p": {"electrons_per_atom": 2.7, "centre_eV": -5.08, "lower_mark_eV": -9.6, "upper_mark_eV": -1.0}, "H 1s": {"electrons_per_atom": 0.6, "centre_eV": -6.61, "lower_mark_eV": -10.1, "upper_mark_eV": -3.7}, "O 2p": {"electrons_per_atom": 4.7, "centre_eV": -3.73, "lower_mark_eV": -8.3, "upper_mark_eV": -1.5}, "N 2p": {"electrons_per_atom": 3.0, "centre_eV": -6.73, "lower_mark_eV": -9.8, "upper_mark_eV": -1.9}, "S 3p": {"electrons_per_atom": 1.5, "centre_eV": -6.93, "lower_mark_eV": -10.3, "upper_mark_eV": -4.5}}, "shares_within_0.3_eV_of_the_valence_band_top_percent": {"C 2p": 66, "O 2p": 32, "N 2p": 1, "the rest": 1}, "shares_within_0.3_eV_of_the_conduction_band_bottom_percent": {"C 2p": 39, "O 2p": 33, "N 2p": 25, "the rest": 3}, "shares_of_the_highest_filled_state_percent": {"C 2p": 66, "O 2p": 33, "the rest": 1}, "shares_of_the_lowest_empty_state_percent": {"C 2p": 39, "O 2p": 34, "N 2p": 25, "the rest": 3}}, "ground_state": {"method": "r²SCAN+rVV10", "program": "our DFT code", "energy_above_hull_meV_per_atom": 305, "magnetic_order": "none"}, "notes_on_the_results": {"notes": ["What a shell has below the lowest energy that is counted, as in the 2s bands of N, O and F, is left out, so its count can be short. That limit may run through a band here, so the marks and centres of H 1s and S 3p may depend on it.", "The remaining notes are on the crystal's structure and ground state.", "Its volume ends 5% smaller than in the measured structure from which it began. The calculation leaves out thermal and zero-point expansion.", "In our tests on crystals of molecules, so narrow a gap in r²SCAN+rVV10 was typically 25 to 40% narrower than HSE06's, which may itself be too narrow."]}, "run_times": {"this_property": ["Our DFT code, r²SCAN+rVV10 single point with density of states (64 atoms, 48 k-points, 384-point k-mesh for the density of states): 3.5 min on 16 vCPUs (AMD EPYC)."]}}